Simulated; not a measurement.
{"formula": "Zn(H2PO2)2", "space_group": "Pmma", "property": "core-level binding energy in X-ray photoemission", "of": {"line": "O 1s"}, "method": {"name": "HSE06 without the valence electrons' spin–orbit coupling, with a core electron taken out of one atom in a supercell of 44 atoms, and the valence electrons relaxed (ΔSCF)", "program": "dft", "known_error": "In our tests without moments, this calculation in HSE06 missed 25 measured lines of B to Ti by 0.45 eV on average, mostly on the low side."}, "notes": ["The hole leaves the supercell charged. The DFT code adds 0.98 eV for its periodic images, with the electrons' permittivity of 2.7 that it gives in r²SCAN.", "Counted from the valence band's top, an energy tells as much of that top as of the atom's charge, and a spectrum that is counted from the Fermi level would lie higher.", "The sites of O are numbered as the structure lists them, and a value without a site is the mean over its atoms.", "The energies are the calculation's own, with no measured line to set their scale. In the supercell, the DFT code's search for a lower state of the electrons was off. Satellites, vibrations and surfaces are left out.", "The remaining notes are on the crystal's structure and ground state.", "The gap in r²SCAN+rVV10 is typically 20 to 30% too narrow, by our tests."], "structure": {"cell": {"a": 6.372, "b": 5.358, "c": 7.234}, "sites": [["Zn", "2a", 0, 0, 0], ["H", "4j", 0.0736, 0.5, 0.2624], ["H", "4k", 0.25, 0.2074, 0.5], ["P", "2e", 0.25, 0, 0.6196], ["P", "2f", 0.25, 0.5, 0.1456], ["O", "4i", 0.0461, 0, 0.7271], ["O", "4k", 0.25, 0.2612, 0.0318]], "relaxed_in": "r²SCAN+rVV10", "starting_structure": "a calculated one from the Materials Project"}, "values": {"binding_energy_from_the_valence_band_top_eV": 527.87, "binding_energy_from_the_valence_band_top_by_site_eV": {"O1": 527.6, "O2": 528.15}, "counted_from": "the valence band's top"}, "ground_state": {"method": "r²SCAN+rVV10", "program": "dft", "energy_above_hull_meV_per_atom": 47, "magnetic_order": "none"}, "notes_on_the_results": {"notes": ["The same calculation in plain r²SCAN gives a mean of 529.34 eV. Part of that difference is the core's own, and alike in all of the element's crystals."]}, "run_times": {"this_property": ["HSE06 single point (22 atoms, 16 k-points): 11 s on 16 vCPUs (AMD EPYC).", "r²SCAN DFPT permittivity and Born charges with their ground state (22 atoms, 48 k-points, further k-points of its own for the field's response): 16 s on 16 vCPUs (AMD EPYC).", "pydefect, image-charge correction: 2 s on 4 vCPUs (AMD EPYC).", "HSE06 ΔSCF core-level binding energy from a ground state and a spin-polarised core-hole run, 2 runs (44 atoms, 2×2×2 k-mesh): 3.8 min each on 16 vCPUs (AMD EPYC).", "r²SCAN+rVV10 single point (22 atoms, 16 k-points): 6 s on 4 vCPUs (AMD EPYC).", "r²SCAN single point (22 atoms, 16 k-points): 7 s on 4 vCPUs (AMD EPYC).", "r²SCAN ΔSCF core-level binding energy from a ground state and a spin-polarised core-hole run, 2 runs (44 atoms, 2×2×2 k-mesh): 20 to 23 s each on 16 vCPUs (AMD EPYC).", "Together these used 2.4 vCPU-hours."]}}